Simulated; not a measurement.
{"formula": "C16H15Cl2NO2S", "space_group": "P-1", "property": "effective masses", "method": {"name": "r²SCAN+rVV10 without spin–orbit coupling or phonons, as the bare bands' conductivity masses, averaged over each edge's carriers at 300 K", "program": "The DFT code and BoltzTraP2 26.3.1"}, "notes": ["A carrier's mass is the harmonic mean over directions.", "The distance to the next band is the least at one k-point, among the states within 0.1 eV of the edge.", "A density-of-states mass gives the effective density of states at 300 K, and can lie under the conductivity mass where a band isn't parabolic.", "Values are capped at 50 mₑ. A heavier mass is only rough, and the interpolation's noise can make it far too light.", "Coordinates of k are in the reciprocal axes of the conventional cell.", "The remaining notes are on the crystal's structure and ground state.", "In a crystal of molecules, the gap in r²SCAN+rVV10 was typically 35 to 45% narrower than by G₀W₀ in our tests."], "values": {"electron_mass_mₑ": 4.1, "electron_masses_by_direction_mₑ": {"at 19° from [111]": 1.8, "at 9° from [1−1−1]": 6.2, "at 9° from [01−1]": "over 50"}, "electron_density_of_states_mass_mₑ": 6.0, "effective_density_of_conduction_states_at_300_K_per_cm3": 3.7e+20, "conduction_bottom_at": "zone-boundary point k = (0, 0.5, −0.5)", "distance_to_the_next_conduction_band_eV": 0.0, "hole_mass_mₑ": "over 50", "hole_masses_by_direction_mₑ": {"at 24° from [111]": 39, "at 14° from [1−10]": "over 50", "at 16° from c": "over 50"}, "hole_density_of_states_mass_mₑ": 16, "effective_density_of_valence_states_at_300_K_per_cm3": 1.6e+21, "valence_top_at": "zone-boundary point k = (−0.5, 0.5, 0.5)", "distance_to_the_next_valence_band_eV": 0.0}, "structure": {"cell": {"a": 8.212, "b": 9.001, "c": 10.551, "alpha": 92.44, "beta": 100.12, "gamma": 92.24}, "sites": [["C", "2i", 0.0398, 0.4113, 0.3381], ["C", "2i", 0.1235, 0.6146, 0.6742], ["C", "2i", 0.1333, 0.9209, 0.1875], ["C", "2i", 0.1724, 0.1331, 0.5953], ["C", "2i", 0.2067, 0.2623, 0.6742], ["C", "2i", 0.2538, 0.1506, 0.1055], ["C", "2i", 0.2682, 0.1001, 0.5024], ["C", "2i", 0.2783, 0.0136, 0.1619], ["C", "2i", 0.3379, 0.3598, 0.6603], ["C", "2i", 0.3859, 0.4968, 0.7474], ["C", "2i", 0.3859, 0.2386, 0.081], ["C", "2i", 0.3991, 0.1969, 0.4879], ["C", "2i", 0.4263, 0.9474, 0.8301], ["C", "2i", 0.4335, 0.326, 0.5667], ["C", "2i", 0.4396, 0.9654, 0.1924], ["C", "2i", 0.4541, 0.8109, 0.8853], ["H", "2i", 0.037, 0.9916, 0.2115], ["H", "2i", 0.0708, 0.0572, 0.6066], ["H", "2i", 0.0794, 0.8522, 0.1014], ["H", "2i", 0.1254, 0.3745, 0.4194], ["H", "2i", 0.1315, 0.288, 0.7465], ["H", "2i", 0.1296, 0.1898, 0.0827], ["H", "2i", 0.1694, 0.8454, 0.2647], ["H", "2i", 0.2416, -0.0009, 0.4416], ["H", "2i", 0.3016, 0.985, 0.8063], ["H", "2i", 0.365, 0.3448, 0.0378], ["H", "2i", 0.4562, 0.466, 0.8395], ["H", "2i", 0.4738, 0.1714, 0.4154], ["H", "2i", 0.4664, 0.5717, 0.7038], ["H", "2i", 0.461, 0.8586, 0.2348], ["H", "2i", 0.463, 0.5993, 0.4429], ["O", "2i", 0.1407, 0.7852, 0.8999], ["O", "2i", 0.3343, 0.6077, 0.0153], ["N", "2i", 0.2416, 0.5754, 0.7768], ["S", "2i", 0.2837, 0.6974, 0.9069], ["Cl", "2i", 0.1289, 0.5021, 0.2266], ["Cl", "2i", 0.1956, 0.709, 0.5506]], "relaxed_in": "r²SCAN+rVV10", "starting_structure": "a measured one from the Crystallography Open Database"}, "ground_state": {"method": "r²SCAN+rVV10", "program": "dft", "energy_above_hull_meV_per_atom": 267, "magnetic_order": "none"}, "notes_on_the_results": {"notes": ["Electrons, whose edge lies at the zone-boundary point k = (0, 0.5, −0.5): 1.82 mₑ at 19° from [111], 6.16 at 9° from [1−1−1] and 60 at 9° from [01−1], with a harmonic mean of 4.11. Their density-of-states mass, with all bands and valleys, is 6.03 mₑ. At the edge's own wavevector, the next band lies 0.23 eV higher. Among the states within 0.1 eV of the edge, that vertical distance falls to zero.", "Holes, whose edge lies at the zone-boundary point k = (−0.5, 0.5, 0.5): 39.2 mₑ at 24° from [111], 51 at 14° from [1−10] and 140 at 16° from c, with a harmonic mean of 58. Their density-of-states mass, with all bands and valleys, is 16.0 mₑ. At the edge's own wavevector, the next band lies 0.03 eV lower. Among the states within 0.1 eV of the edge, that vertical distance falls to zero."], "on_the_method": {"known_error": "We have no test on crystals of molecules or on bands as narrow as its electrons' and holes', whose masses depend strongly on the functional, and whose real carriers often hop as small polarons."}}, "run_times": {"this_property": ["r²SCAN+rVV10 single point with band energies, 7 runs (74 atoms, 18 k-points): from 12 s (bands at 1 k-point) to 3.1 min (bands at 267 k-points) on 16 vCPUs, summing to 7.9 min.", "BoltzTraP2, band interpolation and Boltzmann transport (74 atoms, 9 bands, 606 irreducible k-points): 18 s on 4 vCPUs (Intel Xeon).", "Together these used 2.1 vCPU-hours."]}}